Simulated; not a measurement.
{"formula": "Cu2MoO4(SeO3)", "space_group": "P2_1/c", "property": "dielectric response", "method": {"name": "r²SCAN+rVV10 finite displacements for the vibrations and the Born charges, by forces and Berry phases, and HSE06 perturbation theory for the electronic permittivity, at 0 K, in its magnetic order", "program": "dft", "known_error": "In our tests of this method on magnetic insulators in which HSE06 gave a value, most of them with a U, the electronic permittivity was typically 5% from the measured one (12 crystals, whose mean errors reached 10%), and the static one typically 7% (15, many measured at room temperature, whose mean errors reached 21%), but no tested crystal was made of layers or chains."}, "notes": ["Perturbation theory here doesn't take r²SCAN with spin, so the electronic permittivity is HSE06's, on the same structure.", "The indices and the reflectance, at normal incidence, hold well below the gap and above the vibrations, and the polarisability is by Clausius and Mossotti's relation. A single permittivity is a mean over directions, and the single index and the reflectance follow from the mean electronic permittivity. The principal indices are listed lowest first, and the birefringence is their spread.", "Tensors have x along a and y in the plane of a and b, and a Born tensor is that of the atom at its site's listed position, with a row for each direction of the field. An element's sites are numbered in the structure's order.", "The listed frequencies are harmonic, at Γ and transverse, with each degenerate set given once. Stability away from Γ wasn't calculated.", "The remaining notes are on the crystal's structure and ground state.", "r²SCAN binds monovalent Cu in oxides too weakly against divalent Cu and the metal, by about 0.1 eV for each Cu atom in our test against measurement. So it makes Cu₂O unstable against CuO and Cu, though the real one is stable.", "Without a U, the gap in r²SCAN+rVV10 of a compound with moments on an open d shell can be several times too narrow.", "r²SCAN+rVV10 can choose the wrong magnetic order, or give one to a crystal that really has none."], "caution": "Some of these results are doubtful; see the notes after them.", "structure": {"cell": {"a": 8.055, "b": 8.986, "c": 8.349, "beta": 104.83}, "sites": [["Cu", "4e", 0.1858, 0.008, 0.4728], ["Cu", "4e", 0.1882, 0.0073, 0.1192], ["Mo", "4e", 0.3792, 0.7082, 0.343], ["Se", "4e", 0.184, 0.1736, 0.7952], ["O", "4e", 0.0645, 0.1146, 0.6065], ["O", "4e", 0.0646, 0.109, 0.9222], ["O", "4e", 0.1129, 0.1418, 0.2788], ["O", "4e", 0.2832, 0.6053, 0.8206], ["O", "4e", 0.3192, 0.6022, 0.16], ["O", "4e", 0.3275, 0.6075, 0.5047], ["O", "4e", 0.3995, 0.2295, 0.1071]], "relaxed_in": "r²SCAN+rVV10", "starting_structure": "a measured one from the Crystallography Open Database"}, "values": {"static_permittivity": null, "electronic_permittivity": 3.85, "ionic_permittivity": null, "refractive_index": 1.96, "principal_refractive_indices": [1.857, 1.996, 2.03], "birefringence": 0.173, "reflectance_below_the_gap": 0.106, "electronic_polarisability_Å3_per_formula_unit": 17.0, "static_permittivity_tensor": null, "electronic_permittivity_tensor": [[3.49, 0, -0.16], [0, 3.99, 0], [-0.16, 0, 4.08]], "born_charges_e": [{"site": "Cu1", "mean": 2.27, "tensor": [[1.86, 0.13, -0.26], [-0.54, 2.17, 0.01], [-0.13, 0.15, 2.79]]}, {"site": "Cu2", "mean": 2.33, "tensor": [[2.06, 0.29, -0.19], [-0.38, 2.21, -0.29], [-0.34, -0.02, 2.72]]}, {"site": "Mo", "mean": 4.37, "tensor": [[4.23, 0, -0.02], [-0.28, 4.59, -0.07], [0.06, -0.13, 4.28]]}, {"site": "Se", "mean": 3.24, "tensor": [[2.0, 0.24, -0.43], [0.3, 4.19, 0.02], [-0.42, -0.01, 3.53]]}, {"site": "O1", "mean": -1.68, "tensor": [[-1.21, -0.06, 0.15], [-0.22, -1.37, -1.09], [-0.51, -0.8, -2.45]]}, {"site": "O2", "mean": -1.69, "tensor": [[-1.68, -0.44, 0.24], [-0.81, -1.39, 0.85], [0.93, 0.7, -1.99]]}, {"site": "O3", "mean": -1.88, "tensor": [[-0.85, -0.1, 0.17], [-0.49, -3.34, -0.13], [0.17, -0.02, -1.44]]}, {"site": "O4", "mean": -1.98, "tensor": [[-1.21, -1.04, 0.1], [-1.32, -3.24, -0.34], [0.09, -0.28, -1.49]]}, {"site": "O5", "mean": -1.62, "tensor": [[-0.58, -0.17, -0.21], [-0.2, -1.53, -1.14], [-0.2, -1.14, -2.76]]}, {"site": "O6", "mean": -1.63, "tensor": [[-1.25, -0.58, 1.01], [-0.63, -1.47, 0.91], [0.98, 0.95, -2.17]]}, {"site": "O7", "mean": -1.73, "tensor": [[-3.36, 0.34, -0.56], [0.25, -0.81, -0.07], [-0.64, -0.1, -1.02]]}], "infrared_active_frequencies_cm-1": [33, 51, 80, 96, 96, 100, 103, 120, 125, 125, 133, 136, 140, 142, 154, 167, 177, 180, 200, 202, 218, 219, 227, 228, 238, 248, 254, 263, 266, 277, 278, 286, 306, 315, 336, 347, 351, 365, 367, 388, 390, 403, 443, 450, 479, 503, 505, 541, 548, 630, 635, 688, 694, 757, 776, 783, 785, 857, 870, 882, 902, 933, 940], "permittivity_that_each_adds": null, "other_optical_frequencies_cm-1": [41, 57, 78, 86, 101, 101, 102, 105, 111, 115, 122, 127, 127, 131, 140, 152, 155, 156, 164, 173, 174, 187, 214, 217, 222, 223, 231, 242, 253, 261, 263, 281, 287, 287, 291, 299, 309, 334, 348, 355, 366, 368, 388, 398, 398, 418, 449, 484, 498, 514, 546, 549, 619, 655, 731, 738, 754, 795, 802, 812, 860, 868, 874, 894, 935, 943], "highest_polar_longitudinal_frequency_cm-1": 961}, "ground_state": {"method": "r²SCAN+rVV10", "program": "dft", "energy_above_hull_meV_per_atom": 19, "magnetic_order": "antiferromagnetic"}, "notes_on_the_results": {"notes": ["Light that passes straight through the layers has indices of 1.996 and 2.030, which differ by 0.034.", "The static permittivity is too unsure to count as a result. A polar vibration, at 33 cm⁻¹, is too near zero to tell whether the crystal would distort, since for such a vibration a real frequency under 60 cm⁻¹ can't be told from an imaginary one. As calculated, the static permittivity would be 12.4 along b, and from 6.60 to 7.55 in the plane of a and c, with a mean of 8.85. The polar vibrations' mean frequency, weighted by what each adds and taken over inverse squares, is only roughly 59 cm⁻¹.", "The lowest optical vibration's kinetic energy is 49% Cu and 40% O, and the highest one's 96% O.", "Where the gap without exact exchange is narrow or closed, as it is here, HSE06's electronic permittivity can be far off.", "The structure's symmetry forbids piezoelectricity.", "For comparison, the crystal was relaxed again and calculated wholly in PBEsol, with a U of 7 eV on Cu and 4.38 eV on Mo, without dispersion forces. Its volume there is 2.7% larger. Its gap on the k-mesh is then 1.70 eV. That gives a mean electronic permittivity of 4.56 and a static one of 9.93, with the lowest vibration at 37 cm⁻¹. That relaxation, and any run in PBEsol with phonons or Berry phases, count in this record's times, but not in its values."]}, "run_times": {"this_property": ["r²SCAN+rVV10 finite-difference Γ-point phonons with their ground state (44 atoms, 36 k-points, spin-polarised): 1.7 h on 16 vCPUs (Intel Xeon).", "r²SCAN+rVV10 single point with Berry-phase polarisation, 67 runs (44 atoms, 5×5×5 k-mesh, spin-polarised): 1.9 to 7.5 min each on 16 vCPUs, summing to 4.3 h.", "HSE06 single point (44 atoms, 16 k-points, spin-polarised): 4.2 min on 16 vCPUs (Intel Xeon).", "HSE06 DFPT permittivity and Born charges with their ground state (44 atoms, 16 k-points, further k-points of its own for the field's response, spin-polarised): 51 min on 32 vCPUs (Intel Xeon).", "PBEsol+U single point, 2 runs (44 atoms, 16 k-points, spin-polarised): 10 to 11 s each on 16 vCPUs (AMD EPYC).", "PBEsol+U search for the lowest filling of the orbitals (44 atoms, 6 k-points, spin-polarised, light settings): 3.0 min on 4 vCPUs (Intel Xeon).", "PBEsol+U relaxation, 2 runs (44 atoms, spin-polarised): 63 s (60 k-points, 2 steps) and 66 s (16 k-points, 9 steps) on 16 vCPUs (Intel Xeon).", "PBEsol+U single point with band energies, 2 runs (44 atoms, 60 k-points, spin-polarised): 74 s (bands at 29 k-points) and 4.0 min (bands at 94 k-points) on 16 vCPUs.", "PBEsol+U DFPT Γ-point phonons, permittivity and Born charges with their ground state (44 atoms, 30 k-points, further k-points of its own for the field's response, spin-polarised): 56 min on 16 vCPUs (Intel Xeon).", "PBEsol+U DFPT Γ-point phonons with their ground state (44 atoms, 120 k-points, spin-polarised): 1.9 h on 16 vCPUs (Intel Xeon).", "Together these used 171 vCPU-hours."]}}